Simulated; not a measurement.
{"formula": "PbFeO4", "space_group": "P2/c", "property": "band gap and magnetic moments under pressure", "method": {"name": "r²SCAN+U (U = 2.5 eV on Fe), from cells of slightly less and more volume with the shape and atoms relaxed, at 0 K", "program": "dft", "known_error": "In our tests of r²SCAN on nine mostly stiff crystals without moments, the gap's dE/d ln V was on average 1.0 eV from the measured one and its dE/dP 7 meV per GPa, though a soft crystal's error per GPa can be many times that, and those tests say nothing of a magnet's slopes."}, "notes": ["The slopes leave out spin–orbit coupling, which can change them.", "The remaining notes are on the crystal's structure and ground state.", "In our tests on oxides, the gap in r²SCAN with a U missed measured ones by 0.5 eV on average, and was about as often too wide as too narrow.", "r²SCAN+U can choose the wrong magnetic order, or give one to a crystal that really has none."], "caution": "The crystal's structure or ground state is in some doubt; see the notes after the results.", "structure": {"cell": {"a": 4.767, "b": 5.547, "c": 5.28, "beta": 97.31}, "sites": [["Pb", "2e", 0, 0.1993, 0.25], ["Fe", "2f", 0.5, 0.6533, 0.25], ["O", "4g", 0.2493, 0.1151, 0.6063], ["O", "4g", 0.2832, 0.4159, 0.06]], "relaxed_in": "r²SCAN+U (U = 2.5 eV on Fe)", "starting_structure": "a calculated one, made by putting other elements into a structure from the Materials Project or the Crystallography Open Database and relaxing it with the learned potential PET-OMat"}, "values": {"gap_slope_with_pressure_meV_per_GPa": 7.4, "gap_slope_with_log_volume_eV": -1.09, "least_direct_gap_slope_with_log_volume_eV": -1.81, "log_moment_slope_with_log_volume": 0.31, "hydrostatic_bulk_modulus_GPa": 148}, "ground_state": {"method": "r²SCAN+U", "program": "dft", "energy_above_hull_meV_per_atom": 117, "band_gap_eV": 0.53, "band_gap_with_spin_orbit_eV": 0.53, "magnetic_order": "antiferromagnetic"}, "notes_on_the_results": {"notes": ["With 2% less and more volume (steps of 0.02 in ln V), and the shape and atoms relaxed, in the same magnetic order, the pressure changes by +3.08 and −2.83 GPa, which is a bulk modulus of 148 GPa. Each 1% of volume changes a by 0.20%, b by 0.47% and c by 0.33%, and the angles too.", "The r²SCAN+U gap changes by +23 meV when squeezed and by −21 meV when stretched, so dE/d ln V is −1.09 eV and dE/dP is 7.4 meV per GPa.", "The least direct gap changes by +38 meV when squeezed and by −35 meV when stretched, so its dE/d ln V is −1.81 eV and its dE/dP is 12.3 meV per GPa.", "The integral of the spin density's size, which is 0.69 μB per atom, changes by −0.60% when squeezed and by +0.63% when stretched, so d ln m/d ln V is 0.31.", "The remaining notes are on the crystal's structure and ground state.", "In its magnetic order, a distortion strains the crystal by up to 0.4% and shifts atoms by up to 0.01 Å, which is averaged out in the structure that is given."]}, "run_times": {"this_property": ["r²SCAN+U relaxation in a fixed cell, 9 runs (24 atoms, 150 k-points, spin-polarised): from 56 s (2 steps) to 3.0 min (5 steps) on 16 vCPUs (Intel Xeon), summing to 16 min.", "r²SCAN+U single point with band energies, 3 runs (24 atoms, 150 k-points, bands at 69 k-points, spin-polarised): 37 to 96 s each on 16 vCPUs (Intel Xeon), summing to 3.2 min.", "Together these used 5.2 vCPU-hours."]}}